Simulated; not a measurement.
{"formula": "La2RhPt3Sn4", "space_group": "P-4m2", "property": "Bader charges", "method": {"name": "r²SCAN, with Bader's analysis of the density", "program": "our DFT code", "known_error": "In our tests on over 100 crystals, our DFT code's and VASP's mean charges of an element differed by 0.01 e in the median, and by about 0.3 e at most, in perchlorates, where our DFT code's match a calculation with all the electrons."}, "notes": ["Sites are numbered by element in the order of the structure's list, and are given only where an element's atoms differ by 0.05 e or more.", "A Bader charge is not an oxidation state: in a salt it's usually smaller, and in an alloy it also counts how the atoms share the space.", "Our own script averages the atoms' charges, and gives any maximum of the density on a bond between two like atoms of a non-metal or metalloid to those atoms.", "Electrons between the atoms, as in an electride, count as an atom's unless the density has a maximum there.", "The values leave out spin–orbit coupling."], "values": {"mean_charges_e": {"La": 1.65, "Rh": -0.79, "Pt": -1.42, "Sn": 0.44}, "charges_of_unlike_sites_e": {"Pt1": -1.19, "Pt2": -1.54, "Sn1": 0.49, "Sn2": 0.49, "Sn3": 0.39}, "mean_basin_volumes_Å3": {"La": 22.8, "Rh": 21.7, "Pt": 25.9, "Sn": 20.0}}, "structure": {"cell": {"a": 4.584, "c": 10.709}, "sites": [["La", "2g", 0, 0.5, 0.2454], ["Rh", "1a", 0, 0, 0], ["Pt", "1b", 0.5, 0.5, 0], ["Pt", "2g", 0, 0.5, 0.6304], ["Sn", "1c", 0.5, 0.5, 0.5], ["Sn", "1d", 0, 0, 0.5], ["Sn", "2g", 0, 0.5, 0.8755]], "relaxed_in": "r²SCAN", "starting_structure": "a calculated one from the Alexandria database"}, "ground_state": {"method": "r²SCAN", "program": "our DFT code", "energy_above_hull_meV_per_atom": 16, "magnetic_order": "none"}, "run_times": {"this_property": ["Our DFT code, r²SCAN single point with Bader charges (10 atoms, 384 k-points): 48 s on 4 vCPUs (AMD EPYC)."]}}